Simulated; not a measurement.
{"formula": "La3InO6", "space_group": "Cmc2_1", "property": "Bader charges", "method": {"name": "r²SCAN, with Bader's analysis of the density", "program": "our DFT code", "known_error": "In our tests on over 100 crystals, our DFT code's and VASP's mean charges of an element differed by 0.01 e in the median, and by about 0.3 e at most, in perchlorates, where our DFT code's match a calculation with all the electrons."}, "notes": ["A Bader charge is not an oxidation state: in a salt it's usually smaller, and in an alloy it also counts how the atoms share the space.", "Our own script averages the atoms' charges, and gives any maximum of the density on a bond between two like atoms of a non-metal or metalloid to those atoms.", "The remaining notes are on the crystal's structure and ground state.", "The gap in r²SCAN is typically 20 to 30% too narrow, by our tests."], "structure": {"cell": {"a": 9.466, "b": 11.902, "c": 5.842}, "sites": [["La", "4a", 0, 0.1034, 0], ["La", "8b", 0.1958, 0.3934, 0.0432], ["In", "4a", 0, 0.314, 0.5678], ["O", "4a", 0, 0.2823, 0.2256], ["O", "4a", 0, 0.4681, 0.734], ["O", "8b", 0.1594, 0.0135, 0.2732], ["O", "8b", 0.1595, 0.2365, 0.7569]], "relaxed_in": "r²SCAN", "starting_structure": "a calculated one from the Alexandria database"}, "values": {"mean_charges_e": {"La": 2.14, "In": 1.75, "O": -1.36}, "mean_basin_volumes_Å3": {"La": 18.8, "In": 15.8, "O": 15.4}}, "ground_state": {"method": "r²SCAN", "program": "our DFT code", "energy_above_hull_meV_per_atom": 29, "magnetic_order": "none"}, "run_times": {"this_property": ["Our DFT code, r²SCAN single point with Bader charges (20 atoms, 120 k-points): 49 s on 4 vCPUs (AMD EPYC)."]}}